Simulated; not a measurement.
{"formula": "PbIn2ThTe4", "space_group": "P2/m", "property": "effective masses", "method": {"name": "r²SCAN+rVV10 without spin–orbit coupling or phonons, as the bare bands' conductivity masses, averaged over each edge's carriers at 300 K", "program": "The DFT code and BoltzTraP2 26.3.1", "known_error": "We have no test on the bands of thorium, whose masses depend strongly on the functional."}, "notes": ["A carrier's mass is the harmonic mean over directions.", "The distance to the next band is the least at one k-point, among the states within 0.1 eV of the edge.", "In reality an actinide's 5f bands are much changed by spin–orbit coupling and by correlation, which are left out, so the figures for any edge that is made of them are only a rough guide.", "Coordinates of k are in the reciprocal axes of the conventional cell.", "The remaining notes are on the crystal's structure and ground state.", "The ground state's two gaps alone don't show whether spin–orbit coupling has inverted the bands.", "Without spin–orbit coupling, the gap in r²SCAN+rVV10 of a compound of Pb, Bi or Po can be far wider than the real one, as it is in PbTe and Bi₂Te₃.", "With spin–orbit coupling a gap in r²SCAN+rVV10 is usually too narrow, unless the bands are inverted, so it needn't be nearer the real one than the gap without."], "caution": "Some of these results are doubtful; see the notes after them.", "structure": {"cell": {"a": 7.878, "b": 4.546, "c": 8.297, "beta": 108.07}, "sites": [["Pb", "1a", 0, 0, 0], ["In", "1f", 0, 0.5, 0.5], ["In", "1g", 0.5, 0, 0.5], ["Th", "1e", 0.5, 0.5, 0], ["Te", "2m", 0.2674, 0, 0.7694], ["Te", "2n", 0.2582, 0.5, 0.234]], "relaxed_in": "r²SCAN+rVV10", "starting_structure": "a calculated one from the Alexandria database"}, "values": {"electron_mass_mₑ": 0.98, "electron_masses_by_direction_mₑ": {"along b": 0.39, "along [101]": 2.1, "at 3° from [10−1]": 44}, "electron_density_of_states_mass_mₑ": 2.3, "effective_density_of_conduction_states_at_300_K_per_cm3": 9e+19, "conduction_bottom_at": "Γ", "distance_to_the_next_conduction_band_eV": 0.18, "hole_mass_mₑ": 0.31, "hole_masses_by_direction_mₑ": {"along b": 0.24, "at 3° from the normal to the ab plane": 0.26, "at 3° from a": 0.64}, "hole_density_of_states_mass_mₑ": 0.47, "effective_density_of_valence_states_at_300_K_per_cm3": 8e+18, "valence_top_at": "zone-boundary point k = (0.5, 0, −0.5)", "distance_to_the_next_valence_band_eV": 0.98}, "ground_state": {"method": "r²SCAN+rVV10", "program": "dft", "energy_above_hull_meV_per_atom": 50, "magnetic_order": "none"}, "notes_on_the_results": {"notes": ["Spin–orbit coupling may invert these bands, which would make these masses false.", "With spin–orbit coupling the conduction bottom is at the zone-boundary point k = (0.5, 0.5, −0.5), so the electrons' masses may differ from these."]}, "run_times": {"this_property": ["r²SCAN+rVV10 single point with band energies, 6 runs (8 atoms, 80 k-points): from 10 s (bands at 63 k-points) to 35 s (bands at 255 k-points) on 16 vCPUs (Intel Xeon), summing to 2.0 min.", "r²SCAN+rVV10 single point with band energies (8 atoms, 80 k-points, bands at 1 k-point): 15 s on 4 vCPUs (Intel Xeon).", "BoltzTraP2, band interpolation and Boltzmann transport (8 atoms, 4 bands, 622 irreducible k-points): 39 s on 4 vCPUs (AMD EPYC).", "Together these used 35 vCPU-minutes."]}}